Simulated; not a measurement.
{"formula": "Na7O2Br3", "space_group": "I4/mmm", "property": "electric field gradients and quadrupole couplings", "method": {"name": "r²SCAN", "program": "dft", "known_error": "In our tests on 74 crystals, 83 quadrupole couplings of various elements lay typically 10% from the measured ones, and within 25% four times in five, though small ones can be far off."}, "notes": ["The gradients are for atoms at rest. Vzz is the tensor's principal value of largest size. A coupling is the size of eQVzz/h, for the isotope's tabulated quadrupole moment Q (Stone, IAEA, INDC(NDS)-0833, 2021). A site's number counts its element's sites in the structure's order.", "The remaining notes are on the crystal's structure and ground state.", "The gap in r²SCAN is typically 20 to 30% too narrow, by our tests."], "structure": {"cell": {"a": 4.508, "c": 23.898}, "sites": [["Na", "2a", 0, 0, 0], ["Na", "4e", 0, 0, 0.1895], ["Na", "8g", 0, 0.5, 0.0951], ["O", "4e", 0, 0, 0.0953], ["Br", "2b", 0, 0, 0.5], ["Br", "4e", 0, 0, 0.312]], "relaxed_in": "r²SCAN", "starting_structure": "a calculated one, made by putting other elements into a structure from the Materials Project or the Crystallography Open Database and relaxing it with the learned potential PET-OMat"}, "values": {"sites": {"Na1": {"Vzz_1e21_V_per_m2": -4.36, "asymmetry": 0.0, "isotope": "23Na", "quadrupole_coupling_size_MHz": 11.0, "highest_NQR_line_MHz": 5.48}, "Na2": {"Vzz_1e21_V_per_m2": -2.49, "asymmetry": 0.0, "isotope": "23Na", "quadrupole_coupling_size_MHz": 6.27, "highest_NQR_line_MHz": 3.13}, "Na3": {"Vzz_1e21_V_per_m2": -4.56, "asymmetry": 0.0, "isotope": "23Na", "quadrupole_coupling_size_MHz": 11.5, "highest_NQR_line_MHz": 5.73}, "O": {"Vzz_1e21_V_per_m2": 0.36, "asymmetry": 0.0, "isotope": "17O", "quadrupole_coupling_size_MHz": 0.221, "highest_NQR_line_MHz": 0.066}, "Br1": {"Vzz_1e21_V_per_m2": -0.22, "asymmetry": 0.0, "Vzz_axis": "along c", "isotope": "79Br", "quadrupole_coupling_size_MHz": 1.63, "highest_NQR_line_MHz": 0.816}, "Br2": {"Vzz_1e21_V_per_m2": -0.182, "asymmetry": 0.0, "Vzz_axis": "along c (towards a neighbouring Na)", "isotope": "79Br", "quadrupole_coupling_size_MHz": 1.36, "highest_NQR_line_MHz": 0.679}}}, "ground_state": {"method": "r²SCAN", "program": "dft", "energy_above_hull_meV_per_atom": 1, "magnetic_order": "none"}, "notes_on_the_results": {"notes": ["By Löwdin's projections, Br1's p orbital along the axis of Vzz holds 1.90 electrons, and the two across it 1.90 each on average; Br2's p orbital along the axis of Vzz holds 1.91 electrons, and the two across it 1.91 each on average. These counts move charge from anions to cations, so they compare only between sites with like neighbours, and to about 0.03 electron. In our tests an imbalance of under 0.2 electron followed the gradient poorly."]}, "run_times": {"this_property": ["r²SCAN single point with electric field gradients (12 atoms, 144 k-points): 16 s on 4 vCPUs (Intel Xeon).", "r²SCAN single point (12 atoms, 144 k-points): 17 s on 4 vCPUs (Intel Xeon).", "Together these used 2.2 vCPU-minutes."]}}